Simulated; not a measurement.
{"formula": "FeTi3S6", "space_group": "P-31c", "property": "a calculation that gave no result", "of": {"calculation": "magnetocrystalline anisotropy", "settings": {"functional": "r2SCAN", "self-consistent": false}}, "method": {"name": "magnetocrystalline anisotropy, for the crystal as relaxed in r²SCAN", "program": "dft"}, "notes": ["The remaining notes are on the crystal's structure and ground state.", "A real form can lie above another if it is made at high pressure or temperature. DFT can also misrank two forms, as r²SCAN puts rutile above anatase, and hcp Co above bcc.", "r²SCAN's large moments can open a gap in a chalcogenide or pnictide of Fe, Co or Ni that is really a metal, as FeSe is, though a real gap may also be over twice as wide.", "r²SCAN can choose the wrong magnetic order, or give one to a crystal that really has none."], "caution": "The crystal's structure or ground state is in some doubt; see the notes after the results.", "structure": {"cell": {"a": 6.031, "c": 11.448}, "sites": [["Fe", "2b", 0, 0, 0], ["Ti", "2c", "1/3", "2/3", 0.25], ["Ti", "4f", "1/3", "2/3", 0.4981], ["S", "12i", 0.0052, 0.338, 0.1235]], "relaxed_in": "r²SCAN", "starting_structure": "a calculated one from the Materials Project"}, "ground_state": {"method": "r²SCAN", "program": "dft", "energy_above_hull_meV_per_atom": 54, "magnetic_order": "antiferromagnetic"}, "notes_on_the_results": {"notes": ["The anisotropy is not settled, since the spins' response to spin–orbit coupling comes out unstable in second variation. Self-consistent runs, which don't need that response, weren't made. An unstable response may be the method's fault, or the calculated collinear order may be no minimum.", "The remaining notes are on the crystal's structure and ground state.", "The crystal lies 54 meV per atom above another structure of this formula, one from the Materials Project in space group R-3."]}, "run_times": {"this_calculation": ["r²SCAN single point with force-theorem magnetic anisotropy, stopped by an error, 3 runs (20 atoms, 48 k-points, spin-polarised): 85 s to 1.9 min each on 16 vCPUs (AMD EPYC), summing to 5.0 min.", "r²SCAN single point (20 atoms, 48 k-points, spin-polarised): 5.2 min on 4 vCPUs (AMD EPYC).", "pymatgen, Ewald sums of magnetic dipoles: 1 s on 4 vCPUs (Intel Xeon).", "Together these used 1.7 vCPU-hours."]}}